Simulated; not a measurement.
{"subject": "Segregation of O as an interstitial to the coincidence interface of tetragonal MoSi2(110) with N-terminated TiN(111)", "series": ["Guests as interstitials at the coincidence interface of tetragonal MoSi2(110) with N-terminated TiN(111), in which the guest changes", "O as an interstitial at the interfaces of MoSi2 (C11b), in which the other material or the faces that meet changes"], "method": "Plane-wave PAW r²SCAN, at a cutoff of 540 eV, with no spin–orbit coupling, zero-point energy or entropy. The periodic cell has 141 sites and one guest for every 0.71 nm² of the interface, 9.0 Å from its images. Its size is fixed, and its second interface, whose atoms are held, is 14.2 Å away across the MoSi2. The learned potential PET-MAD proposed forms at the interface from 66 starts. r²SCAN relaxed 6 of those forms, mostly the likeliest to be lowest. The perfect crystal, in a cell of 81 sites, was searched likewise. The potential also started the guest on the host's sites, with that atom pushed into a hole or onto the face, and in further holes. Forms that DFT found lower from those are included. Throughout, the perfect crystal included, the guest is an added atom. It may prefer another sort of site, which isn't compared here. A guest beside a vacancy wasn't tried, and a large one may lie lower there. Nor was it tried on the sites of the TiN or inside that, where it may lie lower. Relaxations ran to 0.015 eV/Å, looser than the program's default, on 6 k-points with a Gaussian smearing of 0.25 eV. Each energy is a single point on 35 k-points, at a smearing of 0.15 eV, with a search for lower electronic states, extrapolated to no smearing. In those the program solves a few k-points and interpolates to the rest, which isn't its default, and the search's trials take a coarser mesh. The other cells' meshes are about as dense. The other methods are such single points on r²SCAN's lowest structures, scaled to their own volume of MoSi2: PBEsol (510 eV, lengths × 0.9978) and RPBE (510 eV, lengths × 1.0101). Neighbours are an element's atoms up to 1.25 times as far as its nearest. A segregation energy is a form's energy less that of the guest's lowest form in the perfect crystal, so a negative one means that the interface binds it. The perfect crystal's lowest form was also relaxed in r²SCAN in a cell of 432 sites. That changes its lowest energy by -0.08 eV in r²SCAN, -0.08 eV in PBEsol and -0.08 eV in RPBE, and the segregation energies count from there. Whether the guest would dissolve or precipitate isn't tested.", "known_errors": "In our tests on 6 cases at interfaces, twice the area moved the lowest segregation energy by 0.04 eV on average (8% of the mean size, and at most 0.11 eV), and the change in the work of separation by 0.07 eV on average (8% of the mean size, and at most 0.18 eV). Harder searches on other potentials found a form over 0.05 eV lower, in the bulk or at the interface, in none of 20 random cases, and on the faces in 4 of 20. None of those tests had a compound wire or SiO2. An added guest in a conducting compound has many forms. In MoSi2 and WSi2 a defect's energy can converge slowly with the cell's size. So a weak binding's sign may differ at a lower coverage. ", "lab_check": "Too few measurements could be compared to pass or fail our segregation energies at interfaces. Against the only one, a loosely measured enthalpy at Al's interface with Al₂O₃, r²SCAN bound the guest too weakly, by 57% of the measured size.", "clean_interface": {"method": "r²SCAN", "surface_cells_of_wire_and_partner": [4, 9], "angle_between_their_shortest_lattice_vectors_deg": 0.1, "wire_strain_percent": 0, "partner_principal_strains_percent": [0.9, 0.6], "wire_thickness_A": 14.2, "partner_thickness_A": 9.4, "wire_atoms_in_a_full_layer": 12, "wire_atoms_added_at_the_interface": 6, "wires_outer_layers": [{"atoms": 6, "spacing_from_the_partners_first_layer_A": 0.97}, {"atoms": 12, "spacing_from_the_partners_first_layer_A": 3.25}], "pairs_across_the_interface": {"Mo-N": {"shortest_A": 2.11, "within_2.7_A": {"pairs_per_nm2": 8.5, "mean_A": 2.15}}, "Mo-Ti": {"shortest_A": 2.66, "within_3.77_A": {"pairs_per_nm2": 8.5, "mean_A": 2.81}}, "Si-N": {"shortest_A": 1.81, "within_2.18_A": {"pairs_per_nm2": 16.9, "mean_A": 1.86}}, "Si-Ti": {"shortest_A": 2.41, "within_3.25_A": {"pairs_per_nm2": 14.1, "mean_A": 2.8}}}, "work_of_separation_J_m2": 3.15, "parted_face": "The faces keep the interface's own arrangement or number of atoms, so they aren't both perfect.", "work_of_adhesion_against_a_perfect_face_J_m2": 2.27, "work_of_parting_one_layer_within_the_wire_J_m2": 4.23, "found_by": "learned potentials' searches over translations and the number of the wire's formula units, with the lowest forms relaxed in r²SCAN. The orientation and termination were chosen, and the interface was kept sharp."}, "in_the_perfect_crystal": [{"form": "interstitial", "r²SCAN": {"nearest_site_of_the_clean_cell_A": 1.65, "guest_to_neighbours_A": {"Si": [1.79, 1.79], "Mo": [2.04, 2.04]}, "guest_Voronoi_volume_A3": 8.7, "largest_move_of_the_host_A": 0.22, "guest_Bader_charge_e": -1.67}}, {"form": "interstitial", "r²SCAN": {"nearest_site_of_the_clean_cell_A": 1.19, "guest_to_neighbours_A": {"Si": [1.6, 1.74], "Mo": [1.98]}, "guest_Voronoi_volume_A3": 9.4, "largest_move_of_the_host_A": 0.45, "guest_Bader_charge_e": -1.73, "above_the_lowest_eV": 0.14}}], "at_the_interface": [{"form": "interstitial, 0.6 Å from the plane", "such_places_per_nm2": 2.82, "r²SCAN": {"nearest_site_of_the_clean_cell_A": 1.84, "guest_to_neighbours_A": {"Si": [1.78, 1.84], "Mo": [2.15, 2.18]}, "guest_Voronoi_volume_A3": 10.3, "largest_move_of_the_host_A": 0.28, "guest_Bader_charge_e": -1.55, "segregation_energy_eV": -3.54}}, {"form": "interstitial, 0.7 Å from the plane", "such_places_per_nm2": 2.82, "r²SCAN": {"nearest_site_of_the_clean_cell_A": 1.49, "guest_to_neighbours_A": {"Si": [1.66, 1.67], "Mo": [2.27]}, "guest_Voronoi_volume_A3": 11.4, "largest_move_of_the_host_A": 0.45, "guest_Bader_charge_e": -1.65, "segregation_energy_eV": -3.44}}, {"form": "interstitial, 0.7 Å from the plane", "such_places_per_nm2": 2.82, "r²SCAN": {"nearest_site_of_the_clean_cell_A": 1.85, "guest_to_neighbours_A": {"Si": [1.78, 1.9], "Mo": [2.14, 2.16], "N": [2.45, 2.6, 2.8]}, "guest_Voronoi_volume_A3": 10.3, "largest_move_of_the_host_A": 0.33, "guest_Bader_charge_e": -1.53, "segregation_energy_eV": -3.38}}, {"form": "interstitial, 1.0 Å from the plane", "such_places_per_nm2": 2.82, "r²SCAN": {"nearest_site_of_the_clean_cell_A": 1.63, "guest_to_neighbours_A": {"Si": [1.76, 1.8], "Mo": [2.14]}, "guest_Voronoi_volume_A3": 11.8, "largest_move_of_the_host_A": 0.23, "guest_Bader_charge_e": -1.6, "segregation_energy_eV": -3.38}}, {"form": "interstitial, 0.7 Å from the plane", "such_places_per_nm2": 2.82, "r²SCAN": {"nearest_site_of_the_clean_cell_A": 1.69, "guest_to_neighbours_A": {"Si": [1.69], "Mo": [2.14, 2.2]}, "guest_Voronoi_volume_A3": 12.3, "largest_move_of_the_host_A": 0.56, "guest_Bader_charge_e": -1.41, "segregation_energy_eV": -3.3}}, {"form": "interstitial, 0.6 Å from the plane", "such_places_per_nm2": 2.82, "r²SCAN": {"nearest_site_of_the_clean_cell_A": 1.8, "guest_to_neighbours_A": {"Si": [1.72, 1.77], "Mo": [2.19]}, "guest_Voronoi_volume_A3": 11.7, "largest_move_of_the_host_A": 0.31, "guest_Bader_charge_e": -1.59, "segregation_energy_eV": -3.25}}], "lowest_form": {"segregation_energy_eV": {"r²SCAN": -3.54, "PBEsol": -3.36}, "agreement": "The methods agree on the sign. In r²SCAN and PBEsol the interface binds the guest. They span 0.18 eV, or 5% of the largest."}, "cohesion": {"method": "The cell is parted between its two materials by 13 Å of vacuum, with a dipole correction, and relaxed. The change in the work of separation is the guest's energy on the faces less that in its lowest form at the interface (Rice and Wang's measure), so a positive one strengthens it and a negative one embrittles it. This is ideal brittle parting, with no plasticity, and it matters only as far as the guest gathers there. r²SCAN relaxed 9 forms on the faces, all but one from the potential. The two materials stay joined at the cell's second interface.", "lab_check": "This sort missed its lab check, of the sign of a guest's effect on adhesion. With the guest in the lowest form that counted on either face, r²SCAN (in some cases r²SCAN+rVV10) had the right sign in 12 of 13 cases where it lowers a measured adhesion, and in 6 of 11 where it raises one (3 of 11 before we found values on oxides' faces unsound, and stopped counting them). With the guest kept on the wire's face those were 9 of 13 and 9 of 11. Most of the measurements are loose, and a bare face can be far more reactive than a real one.", "doubts": ["Some of these results are doubtful; see the notes after them."], "with_the_guest_on_the_face_of_the_wire": {"form": "added, 0.9 Å beyond the outermost plane of the face of MoSi2, with an atom of Si pushed out of its site", "r²SCAN": {"site_without_the_guest": {"neighbours": "3 Mo at a mean 2.48 Å and 7 Si at a mean 3.59 Å"}, "guest_to_the_pushed_atom_A": 3.73, "guest_off_that_site_A": 1.92, "guest_to_neighbours_A": {"Mo": [1.91, 1.91]}, "largest_move_of_the_host_but_for_the_pushed_atom_A": 0.48, "guest_Bader_charge_e": -1.03, "change_in_work_function_eV": 0.44, "segregation_energy_eV": -5.59}, "change_in_work_of_separation_eV_per_guest": {"r²SCAN": -2.04, "PBEsol": -2.17}, "at_this_coverage": {"r²SCAN": {"J_m2": -0.46, "percent_of_the_clean_work": -14.7}}, "agreement": "The methods agree on the sign. In r²SCAN and PBEsol it lowers the work of separation of the interface. They span 0.13 eV, or 6% of the largest."}, "with_the_guest_on_the_face_of_the_other_material": {"form": "added, on an atom of Ti that has come out through the N layer of the face of TiN", "r²SCAN": {"guest_to_neighbours_A": {"Ti": [1.61]}, "largest_move_of_the_host_A": 1.72, "guest_Bader_charge_e": -0.85, "change_in_work_function_eV": 1.15, "segregation_energy_eV": -1.81}, "change_in_work_of_separation_eV_per_guest": {"r²SCAN": 1.73, "PBEsol": 2.39}, "at_this_coverage": {"r²SCAN": {"J_m2": 0.39, "percent_of_the_clean_work": 12.4}}, "agreement": "The methods agree on the sign. In r²SCAN and PBEsol it raises the work of this parting, which isn't the easiest. They span 0.66 eV, or 28% of the largest."}, "notes_on_the_results": {"doubts": ["The host's moves on the faces count from a stored cell, which moves by up to 1.1 Å with no guest.", "In r²SCAN, PBEsol and RPBE, on the faces, the cell without the guest is magnetic, and the guest can change its moments.", "So its faces are metastable, and the value of a guest that disturbs them is unsure by up to about 0.3 eV."]}}, "structure": {"about": "The lowest form at the interface, relaxed in r²SCAN, in Å, from the guest outwards. The interface is normal to z.", "cell": [[9.035, 0.0, 0.0], [4.496, 7.837, 0.0], [1.022, 0.592, 23.645]], "atoms": "O 0.00 0.00 0.00; Si 0.91 -0.78 -1.31; Si -1.45 -0.67 0.92; Mo -1.52 0.52 -1.43; Mo -0.12 2.04 0.76; N -0.16 -1.58 1.91; N -1.53 0.92 1.85; Si 0.90 1.88 -1.53; N 1.61 1.22 1.89; Si -1.53 -2.10 -1.30; Ti 0.06 0.36 3.08; Si 3.07 0.49 0.89; Si 0.01 -3.17 0.95; Mo 3.05 0.55 -1.55; Si -1.59 3.08 -1.19; Mo 0.76 -3.35 -1.39; N -2.86 -1.52 1.83; N 2.98 -1.26 1.85; Si -0.35 1.15 -3.63; Si 3.07 -2.00 -1.35; Mo -0.34 -1.44 -3.62; Si -3.77 -0.74 -1.39; Ti 1.54 -2.23 3.07; Si 1.92 -0.13 -3.68; Ti -1.52 -2.31 3.30; N 0.17 3.88 1.85; Ti -3.11 0.33 3.01; Ti -1.54 2.89 2.85; Si -2.95 -3.11 0.93; Ti 2.95 0.24 3.28; Si -2.59 -0.14 -3.64; N -1.50 -3.86 1.77; Ti 1.54 2.88 3.12; Si 3.06 3.10 -1.40; N -1.54 -0.55 4.33; N 1.45 -0.56 4.37; N -0.04 2.07 4.24; Mo 1.93 2.49 -3.70; Si 1.92 -2.75 -3.61; N 4.37 1.13 1.99; Mo -2.59 2.49 -3.63; Mo -3.71 -3.40 -1.38; Si -2.61 -2.76 -3.61; Si -0.35 3.78 -3.61; N -0.02 -3.17 4.34; N -3.04 2.05 4.22; N 2.98 2.08 4.34; Si 4.19 1.18 -3.68; Ti 0.01 -1.40 5.53; Si 5.30 1.83 -1.38; Ti -1.56 1.19 5.47; Ti 1.48 1.20 5.55; Ti -4.58 -2.25 3.08; Si 0.79 -0.83 -5.90; Mo -1.46 0.49 -5.91; Ti 4.49 2.83 3.05; N -3.04 -3.17 4.33; Si 0.80 1.81 -5.91; Mo -4.85 -1.45 -3.66; N -4.52 -0.56 4.34; Si -1.44 -2.12 -5.88; Ti 2.99 -1.40 5.56; Ti -3.06 -1.42 5.54; Ti -0.04 3.79 5.45; Mo 3.06 0.49 -5.92; Si 4.18 3.80 -3.63; N -0.05 0.35 6.73; Si -1.48 3.10 -5.90; Mo -6.03 -3.20 0.85; Mo 0.81 -3.42 -5.91; Si 3.08 -2.12 -5.90; Si -3.72 -0.82 -5.91; Ti 4.46 1.20 5.54; N 1.48 -2.30 6.73; N 5.84 3.88 1.91; N -1.54 -2.27 6.76; Si 3.05 3.11 -5.92; Ti 2.97 3.81 5.57; N -3.04 0.35 6.74; N 2.98 0.33 6.80; N 1.45 2.95 6.74; N -1.57 2.94 6.73; Mo -3.71 -3.43 -5.91; N -6.04 -3.18 4.26; Ti -1.55 -0.55 7.97; Si 5.34 1.81 -5.91; Ti 1.44 -0.53 8.05; Ti -0.06 2.09 7.95; Si -0.34 1.12 -8.18; Mo -0.32 -1.49 -8.16; Si 1.96 -0.17 -8.15; N -4.55 -2.29 6.74; Ti -0.07 -3.12 7.97; Si -2.56 -0.17 -8.19; N 4.50 2.94 6.75; Mo 1.94 2.42 -8.17; Ti -3.06 2.09 8.00; Ti 2.97 2.11 8.04; Si 1.94 -2.81 -8.18; Mo -2.58 2.43 -8.18; Ti 5.97 3.79 5.47; Si -2.60 -2.81 -8.16; Ti -3.04 -3.13 8.00; N -0.01 -1.37 9.01; Si -0.28 -4.10 -8.19; N 1.35 1.28 9.02; Si 4.20 1.12 -8.16; Ti -4.54 -0.53 8.04; N -1.54 1.22 9.17; Mo -4.83 -1.49 -8.16; N -3.05 -1.37 9.01; N 2.97 -1.52 9.02; N -0.05 3.83 9.11; N 2.97 3.82 9.01; N 4.56 1.27 9.11; Si -4.82 -4.10 -8.16; Si 0.79 -0.88 -10.34; Ti -6.06 -3.14 7.95; Mo -1.45 0.45 -10.46; Si 0.80 1.78 -10.43; Si -1.42 -2.16 -10.38; Mo 3.10 0.46 -10.39; Si 0.89 1.59 10.76; Si -1.54 0.39 10.83; Mo 0.83 -3.49 -10.46; Si -1.48 3.04 -10.54; Si -3.70 -0.86 -10.43; Mo 0.68 -0.97 11.05; Mo -1.53 2.98 10.65; Si -3.67 1.77 -10.49; Si 3.07 3.05 -10.43; Si 3.01 -2.07 10.76; Si 0.76 -3.58 10.83; Si -1.50 -2.24 11.19; Mo -3.71 -3.48 -10.38; N 5.98 3.85 9.17; Si 2.94 0.33 11.27; Mo -3.73 -0.99 11.05; Mo 2.97 3.04 11.05; Si -3.85 -3.60 10.80; Si 5.13 1.60 10.83; Si -5.93 -2.19 -10.43"}, "notes_on_the_results": {"doubts": ["In RPBE, at the interface, there's no value. Another form or spin state lies over 0.05 eV below r²SCAN's lowest there, in that method."]}, "run_times": ["relaxations with the learned potential PET-MAD, which propose the guest's sites, 4 runs (81 to 141 atoms): 119 to 627 s each on 16 vCPUs (AMD EPYC).", "r²SCAN relaxation, 19 runs (81 to 142 atoms): 50 to 612 s each on 8 vCPUs (AMD EPYC, Intel Xeon).", "r²SCAN single point, with a search for lower electronic states, in the DFT code, 5 runs (81 to 82 atoms): 267 to 437 s each on 8 vCPUs (AMD EPYC).", "PBEsol stresses of the perfect crystal, for its lattice, in the DFT code (3 atoms): 20 s on 16 vCPUs (AMD EPYC).", "PBEsol single point, with a search for lower electronic states, in the DFT code, 4 runs (81 to 82 atoms): 125 to 253 s each on 8 vCPUs (AMD EPYC).", "RPBE stresses of the perfect crystal, for its lattice, in the DFT code (3 atoms): 19 s on 16 vCPUs (AMD EPYC).", "RPBE single point, with a search for lower electronic states, in the DFT code, 4 runs (81 to 82 atoms): 143 to 227 s each on 8 vCPUs (AMD EPYC).", "r²SCAN single point, with a search for lower electronic states, in the DFT code, 8 runs (141 to 142 atoms): 38 to 61 s each on one H200.", "PBEsol single point, with a search for lower electronic states, in the DFT code, 3 runs (141 to 142 atoms): 21 to 32 s each on one H200.", "RPBE single point, with a search for lower electronic states, in the DFT code, 3 runs (141 to 142 atoms): 21 to 28 s each on one H200.", "r²SCAN relaxation (141 atoms): 33 s on one H200.", "r²SCAN relaxation, 14 runs (141 to 142 atoms): 626 to 4,644 s each on 16 vCPUs (AMD EPYC, Intel Xeon, Intel Xeon 6975P-C).", "r²SCAN relaxation, 9 runs (141 to 433 atoms): 20 to 101 s each on one H100.", "r²SCAN single point, with a search for lower electronic states, in the DFT code, 5 runs (142 to 433 atoms): 44 to 83 s each on one H100.", "PBEsol single point, with a search for lower electronic states, in the DFT code, 4 runs (142 to 433 atoms): 28 to 59 s each on one H100.", "RPBE single point, with a search for lower electronic states, in the DFT code, 4 runs (142 to 433 atoms): 34 to 45 s each on one H100.", "PBEsol single point, with a search for lower electronic states, in the DFT code (142 atoms): 485 s on 32 vCPUs (Intel Xeon).", "RPBE single point, with a search for lower electronic states, in the DFT code (142 atoms): 972 s on 32 vCPUs (AMD EPYC 9755).", "rev-vdW-DF2 stresses of the perfect crystal, for its lattice, in the DFT code (3 atoms): 36 s on 16 vCPUs (Intel Xeon).", "rev-vdW-DF2 single point, with a search for lower electronic states, in the DFT code, 2 runs (81 to 82 atoms): 183 to 313 s each on 8 vCPUs (AMD EPYC, Intel Xeon).", "rev-vdW-DF2 single point, with a search for lower electronic states, in the DFT code, 2 runs (432 to 433 atoms): 29 to 45 s each on one H100."]}